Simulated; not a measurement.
{"formula": "Rb2Li2SrF7", "space_group": "C2/m", "property": "relaxed structure and formation energy", "method": {"name": "r²SCAN", "program": "dft", "known_error": "On oxides and halides in our tests, it missed measured formation enthalpies by 0.07 eV per atom and volumes by 1% on average. Its competing phases and elements may have used any of our builds. Put on one zero, their energies agreed within 0.13 meV per atom in nine of ten, but about one magnetic run in fifty ended in another state."}, "notes": ["A learned potential took the relaxation's first steps, and DFT finished it. No distortion of lower symmetry was looked for, except any that an order of spins or orbitals brings, so the crystal may be unstable against one.", "The hull is built from a list of measured and predicted phases of these elements, in the same method. Most of those were relaxed by a learned potential and then loosely by DFT, which in a few left the potential's cell as it was.", "A label such as F1 counts that element's sites, in the structure's order.", "The formation energy is relative to bcc Rb, bcc Li, fcc Sr (ferromagnetic in r²SCAN, unlike the real metal; the moments lower that metal by about 8 meV per Sr atom) and F₂ molecules.", "Our list of phases has no other structure of this formula, so none was compared.", "Where the moments lie on non-metals, the gap in r²SCAN can be far narrower than a hybrid functional's.", "r²SCAN can choose the wrong magnetic order, or give one to a crystal that really has none."], "caution": "Some of these results are doubtful; see the notes after them.", "structure": {"cell": {"a": 21.383, "b": 4.1, "c": 3.887, "beta": 97.53}, "sites": [["Rb", "4i", 0.1819, 0, 0.1952], ["Li", "4i", 0.4035, 0, 0.3841], ["Sr", "2a", 0, 0, 0], ["F", "2d", 0, 0.5, 0.5], ["F", "4i", 0.0808, 0, 0.6027], ["F", "4i", 0.3155, 0, 0.296], ["F", "4i", 0.4265, 0, 0.8851]], "relaxed_in": "r²SCAN", "before_relaxation": {"source": "a calculated one from the Alexandria database", "space_group": "I4/mmm", "cell": {"a": 4.046, "c": 21.65}, "sites": [["Rb", "4e", 0, 0, 0.1803], ["Li", "4e", 0, 0, 0.407], ["Sr", "2a", 0, 0, 0], ["F", "2b", 0, 0, 0.5], ["F", "4e", 0, 0, 0.3143], ["F", "8g", 0, 0.5, 0.0795]]}}, "values": {"formation_energy_eV_per_atom": -3.063, "energy_above_hull_meV_per_atom": 42, "cohesive_energy_eV_per_atom": 4.11, "band_gap_eV": 0.21, "gap_is_direct": false, "least_direct_gap_eV": 0.25, "density_g_per_cm3": 3.99, "volume_Å3_per_atom": 14.08, "magnetic_order": "ferromagnetic", "kind_of_order_is_decided_in_this_method": false, "net_moment_μB_per_formula_unit": 1.0, "dimensions_of_bonding": 3, "is_polar": false, "nearest_neighbours_Å": {"Li–F": 1.87, "Sr–F": 2.46, "Rb–F": 2.81}, "neighbours": {"Rb": "9 F at 2.81 to 3.08 Å", "Li": "6 F at 1.87 to 2.08 Å [LiF₆ octahedron, uneven bonds, angles 70 to 107°]", "Sr": "12 F at 2.46 to 2.82 Å [distorted SrF₁₂ cuboctahedron]", "F1": "2 Li at 2.05 Å (180° apart) and 4 Sr at 2.82 Å", "F2 and F4": "2 Li at 1.95 to 2.08 Å (152 to 162° apart), 2 Sr at 2.46 to 2.72 Å and 2 Rb at 2.84 to 3.08 Å", "F3": "1 Li at 1.87 Å and 5 Rb (2 at 2.81, 1 at 2.83 and 2 at 2.84 Å)"}, "shortest_distances_of_other_pairs_Å": {"Rb–Li": 3.32, "Li–Sr": 3.39, "Rb–Sr": 3.86, "Rb–Rb": 3.89, "Li–Li": 3.89, "Sr–Sr": 3.89}, "lowest_mixture_of_other_formulas": [{"formula": "LiF", "space_group": "Fm-3m", "share_of_atoms": 0.333, "formation_energy_eV_per_atom": -3.171, "structure_is_from": "the Materials Project"}, {"formula": "RbF2", "space_group": "I4/mmm", "share_of_atoms": 0.25, "formation_energy_eV_per_atom": -2.038, "structure_is_from": "Alexandria"}, {"formula": "SrF2", "space_group": "Fm-3m", "share_of_atoms": 0.25, "formation_energy_eV_per_atom": -4.24, "structure_is_from": "the Materials Project"}, {"formula": "RbF", "space_group": "Fm-3m", "share_of_atoms": 0.167, "formation_energy_eV_per_atom": -2.87, "structure_is_from": "the Materials Project"}], "energy_above_that_mixture_meV_per_atom": 42}, "notes_on_the_results": {"notes": ["The crystal's relaxation began in space group I4/mmm with 12 atoms in the primitive cell, and didn't keep that symmetry.", "Through its 6 F, Li shares faces with 4 Sr, and corners with 5 Li (Li–F–Li 152 to 180°). Through its 12 F, Sr shares faces with 8 Li and 4 Sr, and corners with 4 Sr. That count leaves out Rb.", "The magnetic order is undecided, since the lowest states are too close to rank with confidence.", "The band gap is indirect, from the zone-boundary point k = (0.5, 0.5, −0.5) to the zone-boundary point k = (0.5, 0.5, 0). Both edges of the gap belong to the minority spin. The least direct gap within one spin lies at the zone-boundary point k = (1, 0, 0). Here k is in the reciprocal axes of the conventional cell."]}, "run_times": {"relaxation_and_ground_state": ["The learned potential PET-MAD, first guess at the structure, which DFT may not use (12 atoms): 10 s on 4 vCPUs (AMD EPYC).", "r²SCAN single point, 4 runs (12 atoms): from 8 s (243 k-points, light settings) to 13 s (200 k-points, spin-polarised, light settings) on 4 vCPUs (Intel Xeon), summing to 45 s.", "r²SCAN single point, 12 runs (spin-polarised): from 11 s (12 atoms, 240 k-points) to 4.9 min (48 atoms, 400 k-points) on 16 vCPUs (Intel Xeon), summing to 14 min.", "r²SCAN relaxation, 4 runs (spin-polarised): from 12 s (12 atoms, 256 k-points, 5 steps) to 5.1 min (48 atoms, 80 k-points, 17 steps) on 16 vCPUs (Intel Xeon), summing to 9.8 min.", "r²SCAN single point with band energies, 3 runs (12 atoms, 240 k-points, spin-polarised): from 12 s (bands at 48 k-points) to 48 s (bands at 219 k-points) on 16 vCPUs (Intel Xeon), summing to 75 s.", "Together these used 6.8 vCPU-hours."]}}